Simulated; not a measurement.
{"formula": "Bi6HfO8(PO4)2", "space_group": "C2", "property": "point defect", "of": {"defect": "interstitial O"}, "method": {"name": "r²SCAN supercell at one k-point, searched from several starting structures in PBEsol, relaxed in VASP, given its energies by single points in our DFT code, corrected for its size, and set against HSE06's band edges", "program": "VASP 6.6.1 for the supercells' structures, with our DFT code for their energies, our DFT code for the band edges and the permittivity, and pydefect 0.10.1 for the correction", "known_error": "This sort of defect wasn't checked systematically, but donors' levels deeper than 0.1 eV were 0.4 eV from measured ones on average, and anion vacancies' 0.6 eV; formation energies were 0.5 eV off for Schottky and Frenkel pairs, nearly all in halides, and a like calculation of neutral oxygen vacancies was 0.8 eV off. All those tests but the oxygen vacancies' had VASP's energies for the supercells, and not our DFT code's. The cells weren't relaxed again in our DFT code, which would usually change the energies only slightly. A capture's relaxation and emission peak are more sensitive to that."}, "notes": ["Charges from +2 to −2 were calculated, in a supercell of 75 atoms whose images lie 11.3 Å apart. There, at one mean-value k-point, away from Γ, VASP relaxed 18 defect structures with PBEsol, and then, with r²SCAN, the best at each charge that the defect held. A relaxation stops, often at its first step in the second functional, once it is predicted to gain under 4 meV more in the first or 8 meV in the second, and that gain is counted. One that runs out of steps may have up to 50 meV left. The size correction (after Kumagai and Oba) uses a static permittivity of 19 to 47 by axis.", "The remaining notes are on the crystal's structure and ground state.", "With spin–orbit coupling a gap in r²SCAN is usually too narrow, so it needn't be nearer the real one than the gap without."], "values": {"host_band_gap_eV": 4.11, "stable_charges": [2, 1, 0, -1, -2], "transition_levels": [{"charges": "+2/+1", "above_valence_band_eV": 1.17, "below_conduction_band_eV": 2.94}, {"charges": "+1/0", "above_valence_band_eV": 1.2, "below_conduction_band_eV": 2.92}, {"charges": "0/-1", "above_valence_band_eV": 1.22, "below_conduction_band_eV": 2.89}, {"charges": "-1/-2", "above_valence_band_eV": 1.59, "below_conduction_band_eV": 2.52}], "formation_energy_with_fermi_level_at_valence_band_top_eV": {"+2": 0.74, "+1": 1.91, "0": 3.11, "-1": 4.33, "-2": 5.92}, "formation_energy_with_fermi_level_in_mid_gap_eV": 1.81, "growth_for_these_energies": {"favours_the_defect": "most", "chemical_potentials_from_elements_at_0_K_eV": {"O": -1.1}, "in_equilibrium_with": ["O₂ gas at 1000 K and 1 bar"]}, "opposite_growth": {"chemical_potentials_from_elements_at_0_K_eV": {"O": -2.25}, "in_equilibrium_with": ["elemental Bi", "solid HfO₂ from the Materials Project", "solid BiPO₄ from the Materials Project"], "adds_to_formation_energy_eV": 1.15}, "unpaired_electrons": {"+2": 0, "+1": 1, "0": 0, "-1": 1, "-2": 0}, "capture_of_a_carrier": {"charge_before": -1, "captures": "electron", "zero_phonon_line_eV": 2.52, "relaxation_energy_eV": null, "mean_phonon_energy_meV": null, "huang_rhys_factor": null, "classical_barrier_to_nonradiative_capture_eV": null, "emission_peak_if_radiative_eV": null, "emission_width_at_300_K_eV": null}}, "structure": {"cell": {"a": 15.581, "b": 5.458, "c": 11.429, "beta": 132.78}, "sites": [["Bi", "4c", 0.0089, 0, 0.3503], ["Bi", "4c", 0.1654, 0.4974, 0.6786], ["Bi", "4c", 0.1799, 0.5556, 0.0174], ["Hf", "2a", 0, 0.9827, 0], ["P", "4c", 0.1326, 0.4794, 0.2774], ["O", "2b", 0, 0.2493, 0.5], ["O", "2b", 0, 0.7638, 0.5], ["O", "4c", 0.0507, 0.6972, 0.166], ["O", "4c", 0.0683, 0.2427, 0.172], ["O", "4c", 0.1383, 0.4644, 0.4144], ["O", "4c", 0.1465, 0.7367, 0.8189], ["O", "4c", 0.1474, 0.2304, 0.8142], ["O", "4c", 0.1529, 0.9294, 0.058], ["O", "4c", 0.2486, 0.5017, 0.318]], "relaxed_in": "r²SCAN", "starting_structure": "a guess, made by putting other elements into another crystal's structure, and relaxing or resizing it with learned potentials"}, "ground_state": {"method": "r²SCAN", "program": "our DFT code", "energy_above_hull_meV_per_atom": 0, "magnetic_order": "none"}, "notes_on_the_results": {"notes": ["Aligned by the mean electrostatic potential, HSE06's valence-band top lies 0.53 eV below r²SCAN's, and its conduction-band bottom 0.22 eV above r²SCAN's, whose gap is 3.36 eV with the supercell's settings. These values leave out spin–orbit coupling, which narrows the ground state's gap by 0.35 eV. Unless it is said below, a deep level stays put while those edges move, so its depth changes by that edge's shift.", "The formation energies and levels are from single points in our DFT code with r²SCAN, at the same k-point, on the structures that VASP relaxed: the perfect cell's and the defect's at charges of +2, +1, 0, −1 and −2. The elements' energies are our DFT code's too, as the chemical potentials are. The structures, the spins, the orbitals that decide which states count and the relaxation that follows a capture are VASP's. So are r²SCAN's own gap and band edges above.", "At a charge of −2, it has 1 Hf at 2.02 Å and 2 Bi at 2.29 to 2.41 Å, and 2 O atoms have moved 0.7 to 1.0 Å away from it. At a charge of −1, with one unpaired electron and 71% of the atoms' spin on one O, it has 1 Hf at 2.06 Å, 2 O at 2.29 to 2.33 Å and 1 Bi at 2.49 Å, and one O atom has moved 0.8 Å away from it. At a charge of 0, it has 1 O at 1.50 Å. At a charge of +1, with one unpaired electron and 79% of the atoms' spin on four O and one Bi, it has 1 O at 1.46 Å. At a charge of +2, it has 1 O at 1.46 Å.", "From its element at 0 K, whatever else that would form, it costs 1.10 eV less.", "At a charge of −1 the defect can capture an electron from the conduction-band bottom, which frees 2.52 eV. The energy that the atoms then give to phonons is too sensitive to the small forces that were left on the initial structure, so it isn't given, and nor is what follows from it. Any error in HSE06's gap passes into these energies.", "O₂ is taken as no richer than at 1000 K and 1 bar, and all else is at 0 K. With the Fermi level less than 1.15 eV below the conduction-band bottom its energy is below zero, so it would form until it had pushed the Fermi level back.", "The charges +1 and 0 are stable by 0.01 eV at most, which is within this method's error, so they may not all be stable. Each charge's spin was chosen at a k-point that splits degenerate levels, and in PBEsol unless another came close there, so a higher one may be the true one. Only its likeliest places were calculated, so a lower one may have been missed. Only the nearest neighbours are listed, so longer bonds may be left out. In such a compound of Bi, HSE06's gap may be too wide as well as too narrow, and the levels' depths err with it. The edges' error also passes into the formation energies of charged states, and of those with a shallow or localised carrier.", "The remaining notes are on the crystal's structure and ground state.", "Without spin–orbit coupling, a wide gap in r²SCAN of an oxide of Bi is typically within about 10% of the measured edge of absorption."]}, "run_times": {"this_property": ["Our DFT code, r²SCAN single point, 7 runs: from 18 s (25 atoms, 24 k-points) to 2.7 min (76 atoms, 1 k-point, spin-polarised, charged cell) on 4 vCPUs, summing to 8.6 min.", "Our DFT code, HSE06 single point with band energies (25 atoms, 24 k-points, bands at 1 k-point): 2.7 min on 16 vCPUs (AMD EPYC).", "Our DFT code, r²SCAN single point with band energies (25 atoms, 72 k-points, bands at 4 k-points): 15 s on 16 vCPUs (AMD EPYC).", "Our DFT code, r²SCAN DFPT Γ-point phonons, permittivity and Born charges with their ground state (25 atoms, 24 k-points, further k-points of its own for the field's response): 1.8 min on 16 vCPUs (AMD EPYC).", "Our DFT code, r²SCAN DFPT Γ-point phonons with their ground state (25 atoms, 120 k-points): 4.3 min on 16 vCPUs (AMD EPYC).", "pydefect, finite-size charge corrections, 19 runs: 2 to 3 s each on 4 vCPUs, summing to 46 s.", "Its runs, timed or not, include those on the perfect crystal, and any on an element, but not those behind its hull of competing phases."]}}